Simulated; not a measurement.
{"formula": "YbCoH3", "space_group": "Pm-3m", "property": "relaxed structure and formation energy", "method": {"name": "r²SCAN", "program": "dft", "known_error": "On compounds other than oxides and halides in our tests, it missed measured formation enthalpies by 0.06 eV per atom and volumes by 1.6% on average. Its competing phases and elements may have used any of our builds. Put on one zero, their energies agreed within 0.13 meV per atom in nine of ten, but about one magnetic run in fifty ended in another state."}, "notes": ["A learned potential took the relaxation's first steps, and DFT finished it. No distortion of lower symmetry was looked for, except any that an order of spins or orbitals brings, so the crystal may be unstable against one.", "The values with spin–orbit coupling rest on a further run, with no atom moved and the spins started along c. All the others leave it out.", "The hull is built from a list of measured and predicted phases of these elements, in the same method. Most of those were relaxed by a learned potential and then loosely by DFT, which in a few left the potential's cell as it was.", "In our tests the cohesive energies of 22 transition metals missed by 0.4 eV per atom on average, and a compound carries its elements' errors in proportion.", "The formation energy leaves out zero-point energy, which matters with so much hydrogen.", "The formation energy is relative to fcc Yb, ferromagnetic fcc Co (lower in r²SCAN than its usual form) and H₂ molecules.", "Our list of phases has no other structure of this formula, so none was compared.", "r²SCAN binds trivalent Yb too weakly, by about 0.6 eV for each Yb atom beyond its usual error, and divalent YbCl₂ by 0.4, in our tests against measurement.", "Its two gaps alone don't show whether spin–orbit coupling has inverted the bands.", "With spin–orbit coupling a gap in r²SCAN is usually too narrow, unless the bands are inverted, so it needn't be nearer the real one than the gap without.", "r²SCAN can choose the wrong magnetic order, or give one to a crystal that really has none.", "r²SCAN puts the magnetic metals Cr, Fe and Co too low in energy beside many of their compounds, so this crystal's energy above the hull may be too high."], "values": {"formation_energy_eV_per_atom": -0.531, "energy_above_hull_meV_per_atom": 2, "cohesive_energy_eV_per_atom": 3.28, "band_gap_eV": 0.3, "gap_is_direct": true, "least_direct_gap_eV": 0.3, "density_g_per_cm3": 9.05, "volume_Å3_per_atom": 8.62, "magnetic_order": "antiferromagnetic", "kind_of_order_is_decided_in_this_method": true, "net_moment_μB_per_formula_unit": 0.0, "formation_energy_with_spin_orbit_eV_per_atom": -0.524, "band_gap_with_spin_orbit_eV": 0.09, "dimensions_of_bonding": 3, "is_polar": false, "nearest_neighbours_Å": {"Co–H": 1.75, "Yb–H": 2.48}, "neighbours": {"Yb": "12 H at 2.48 Å, 8 Co at 3.04 Å and 6 Yb at 3.51 Å [YbH₁₂ cuboctahedron]", "Co": "6 H at 1.75 Å and 8 Yb at 3.04 Å [CoH₆ octahedron]", "H": "2 Co at 1.75 Å (180° apart) and 4 Yb at 2.48 Å"}, "shortest_distances_of_other_pairs_Å": {"Co–Co": 3.51}, "lowest_mixture_of_other_formulas": [{"formula": "Yb2CoH6", "space_group": "Fm-3m", "share_of_atoms": 0.9, "formation_energy_eV_per_atom": -0.593, "structure_is_from": "Alexandria"}, {"formula": "Co", "share_of_atoms": 0.1}], "energy_above_that_mixture_meV_per_atom": 2}, "structure": {"cell": {"a": 3.506}, "sites": [["Yb", "1a", 0, 0, 0], ["Co", "1b", 0.5, 0.5, 0.5], ["H", "3c", 0, 0.5, 0.5]], "relaxed_in": "r²SCAN", "before_relaxation": {"source": "a guess, made by putting other elements into a known structure and scaling its cell", "space_group": "Pm-3m", "cell": {"a": 3.456}, "sites": [["Yb", "1a", 0, 0, 0], ["Co", "1b", 0.5, 0.5, 0.5], ["H", "3c", 0, 0.5, 0.5]]}}, "notes_on_the_results": {"notes": ["Through its 12 H, Yb shares faces with 6 Yb and 8 Co, and corners with 12 Yb. Through its 6 H, Co shares faces with 8 Yb, and corners with 6 Co (Co–H–Co 180°).", "The relaxed crystal is itself among the listed phases, one built by analogy.", "Its gap is called direct or indirect in the zone of the magnetic cell, which is twice as large as the crystal's primitive cell and folds its bands. r²SCAN puts ytterbium's filled 4f states too high, so the real gap may be much wider than r²SCAN's."]}, "run_times": {"relaxation_and_ground_state": ["The learned potential PET-OMat, first guess at the structure, which DFT may not use (5 atoms): 10 s on 4 vCPUs (AMD EPYC).", "r²SCAN single point, 9 runs: from 6 s (5 atoms, 686 k-points, light settings) to 15 s (10 atoms, 432 k-points, spin-polarised, light settings) on 4 vCPUs, summing to 83 s.", "r²SCAN relaxation, 2 runs (spin-polarised): 12 s (10 atoms, 6×6×6 k-mesh, 6 steps) and 23 s (5 atoms, 11×11×11 k-mesh, 9 steps) on 4 vCPUs.", "r²SCAN single point with band energies, 4 runs (10 atoms, spin-polarised): from 10 s (5×5×5 k-mesh, bands at 8 k-points) to 15 s (432 k-points, bands at 68 k-points) on 4 vCPUs (Intel Xeon), summing to 53 s.", "r²SCAN+SOC single point with band energies (10 atoms, 5×5×5 k-mesh, bands at 8 k-points): 15 s on 4 vCPUs (AMD EPYC).", "r²SCAN+SOC single point with band energies (10 atoms, 5×5×5 k-mesh, with a search for the band edges over many further k-points): 4 s on 16 vCPUs (AMD EPYC).", "Together these used 14 vCPU-minutes."]}}